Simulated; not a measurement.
{"formula": "Zn2Br3Cl", "space_group": "Pmm2", "property": "band gap under pressure", "method": {"name": "r²SCAN+rVV10, from cells of slightly less and more volume with the shape and atoms relaxed, at 0 K", "program": "dft", "known_error": "In our tests of r²SCAN on nine mostly stiff crystals without moments, the gap's dE/d ln V was on average 1.0 eV from the measured one and its dE/dP 7 meV per GPa, though a soft crystal's error per GPa can be many times that."}, "notes": ["Its molecules, chains or layers are only weakly bound to one another, so the modulus, and any slope per GPa, is rough.", "The remaining notes are on the crystal's structure and ground state.", "The gap of a halide in r²SCAN+rVV10 is typically 25 to 35% too narrow, by our tests."], "caution": "Some of these results are doubtful; see the notes after them.", "values": {"gap_slope_with_pressure_meV_per_GPa": -1.5, "gap_slope_with_log_volume_eV": 0.03, "least_direct_gap_slope_with_log_volume_eV": 0.07, "hydrostatic_bulk_modulus_GPa": 18.3}, "structure": {"cell": {"a": 3.776, "b": 3.823, "c": 11.18}, "sites": [["Zn", "1a", 0, 0, 0], ["Zn", "1d", 0.5, 0.5, 0.4858], ["Br", "1b", 0, 0.5, 0.3521], ["Br", "1b", 0, 0.5, 0.8685], ["Br", "1c", 0.5, 0, 0.6181], ["Cl", "1c", 0.5, 0, 0.1164]], "relaxed_in": "r²SCAN+rVV10", "starting_structure": "a calculated one from the Open Quantum Materials Database"}, "ground_state": {"method": "r²SCAN+rVV10", "program": "dft", "energy_above_hull_meV_per_atom": 3, "band_gap_eV": 3.52, "magnetic_order": "none"}, "notes_on_the_results": {"notes": ["With 2% less and more volume (steps of 0.02 in ln V), and the shape and atoms relaxed, the pressure changes by +0.40 and −0.33 GPa, which is a bulk modulus of 18.3 GPa. Each 1% of volume changes a by 0.14%, b by 0.16% and c by 0.70%.", "The r²SCAN+rVV10 gap changes by 0 meV when squeezed and by +1 meV when stretched, so dE/d ln V is 0.03 eV and dE/dP is −1.5 meV per GPa.", "The least direct gap changes by 0 meV when squeezed and by +3 meV when stretched, so its dE/d ln V is 0.07 eV and its dE/dP is −3.8 meV per GPa. The two sides differ, so that slope is rough.", "A slope of under 1 eV in the volume is within the method's error, so even its sign is unsure."]}, "run_times": {"this_property": ["r²SCAN+rVV10 relaxation in a fixed cell, 6 runs (6 atoms, 270 k-points): from 4 s (1 step) to 7 s (4 steps) on 16 vCPUs (AMD EPYC), summing to 32 s.", "r²SCAN+rVV10 single point with band energies, 3 runs (6 atoms, bands at 47 k-points): from 6 s (60 k-points) to 6 s (50 k-points) on 4 vCPUs (AMD EPYC), summing to 18 s.", "Together these used 9.7 vCPU-minutes."]}}